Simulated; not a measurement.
{"material": "A free film of monoclinic (P2₁/c) ZrO2 with (-101) faces, 4 layers of cations thick, at its crystal's own lattice, bare", "series": ["A free film of monoclinic (P2₁/c) ZrO2 with (-101) faces, at its crystal's own lattice, bare. What changes is the thickness.", "A free film of a compound in the phase monoclinic (P2₁/c) with (-101) faces, 4 layers of cations thick, at its crystal's own lattice, bare. What changes is the compound.", "A free film of ZrO2 with faces that come from the fluorite cube's {110}, 4 layers of cations thick, at its crystal's own lattice, bare. What changes is the phase and its face."], "method": "Plane-wave PAW DFT in VASP 6.6.1, with static nuclei and a 600 eV cutoff, on a neutral periodic film of Zr8O16 with 14 Å of vacuum and a dipole correction. It was cut from the crystal's r²SCAN+rVV10 structure (indexed on a cell of 5.130, 5.234 and 5.291 Å at 90.0°, 99.1° and 90.0°), with a face of 5.234 × 6.760 Å at 90.0°. Energies are on a 2×1 k-mesh that is shifted off Γ. Levels are on a 2×2 one with Γ, which can miss a band's edge, and so are HSE06's energies, as differences from r²SCAN+rVV10's. One-shot HSE06 is HSE06's energy and levels on r²SCAN+rVV10's orbitals, without self-consistency. There is no vibrational energy, substrate or electrode. The learned potential PET-MAD, with an electrostatic term of ours, relaxed 232 arrangements of a face on 1 cut between the layers of cations, with the inside held, and then 20 whole films. It also relaxed 7 starts made from the forms that like films take at another thickness or strain, in a smaller cell or in a like compound. With steps from PET-MAD, r²SCAN+rVV10 relaxed 4 structures, and this is the lowest. The others ended +0.00, +0.00 and +0.33 eV from it. One that only DFT keeps may have little or no barrier against leaving its phase. No larger cell was searched, and no other phase unless this film or a like one fell into it. Every atom was free, with no symmetry. The other functionals' values are single points on that structure and on its crystal's. By our own marks, a film keeps its phase if at most a twentieth of its middle layers' bonds break, as few are new, and as vectors they lie within 0.42 Å of the crystal's on average. A bond that moves by over 1.2 Å counts as broken.", "known_errors": ["r²SCAN+rVV10's bare surface energies, as means over Wulff shapes, against 17 measured on oxides, nearly all by calorimetry on powders: 28% off on average (our mark is 25%), and 7 are too large in size; the changes between them are 79% off (mark 50%), and 37 of 49 go the right way. This missed our marks. The measurements disagree too: monoclinic ZrO2 has 3.45 J/m² by its heat of solution (Radha et al., 2009), and 1.93 by that of adsorbing water (Drazin and Castro, 2015).", "r²SCAN+rVV10's shifts of the outer atoms, against 18 from diffraction on TiO2, Al2O3, MgO and ZnO: 64% off on average (our mark is 40%), and 12 are too large in size; 16 of 18 have the right sign. This missed our marks.", "The crystals' ionisation energies in HSE06, one-shot or self-consistent, against 9 from photoemission on oxides and GaN: 7% off on average (our mark is 10%), and 3 are too large in size; the changes between them are 71% off (mark 50%), and 24 of 27 go the right way. This missed our marks.", "A search with twice the effort, from another seed, found a lower form, by over 0.02 J/m², in 0 of 40 bare films that keep their phase. The largest gain was 0.00 J/m², or 0% of their mean surface energy.", "The records give the forms so found, but a film with no such start may have missed as much.", "In PBEsol, Quantum ESPRESSO's energies for each area differ from VASP's by 1.1% on average, in 82 of our bare films.", "On average over the 319 of our bare ZrO2 films that had both, one-shot HSE06 differs from self-consistent HSE06 by 0.2% in the energy for each area, +0.05 eV (+0.6%) in the ionisation energy and +0.12 eV (+2.4%) in the gap."], "doubts": ["Some of these results are doubtful; see the notes after them."], "thickness_at_the_crystal's_density_nm": 0.79, "r²SCAN+rVV10_phase": "Of the 34 bonds that its middle has as cut, it has broken 2, and it has made 2 new. As vectors they lie 0.52 Å from the crystal's. The coordination there is 7.2. So it has left its phase, as it was cut.", "energies": {"about": "The film's energy over that of its crystal, for the area of its two faces, so it's their mean.", "excess_energy_J_per_m2": {"r²SCAN+rVV10": 1.564, "r²SCAN": 1.376, "PBEsol": 1.249, "LDA": 1.418, "one-shot HSE06": 1.275, "HSE06": 1.272, "spread_as_percent_of_the_main_value": 20}, "the_compound's_usual_phase": "monoclinic (P2₁/c)", "the_film's_energy_over_that_phase's_crystal_meV_per_cation": {"r²SCAN+rVV10": 863.2, "r²SCAN": 759.8, "PBEsol": 689.3, "LDA": 782.7, "one-shot HSE06": 703.7, "HSE06": 702.3}}, "r²SCAN+rVV10_stress": {"about": "The film's stress beyond its crystal's, as the mean of its two faces. It's positive where a face would shrink, and x is along the cell's first axis.", "excess_stress_N_per_m": {"xx": -2.42, "yy": 1.34, "xy": -0.01}}, "levels_eV": {"the_top's_vacuum_over_the_bottom's": {"r²SCAN+rVV10": 0.0, "r²SCAN": 0.0, "PBEsol": 0.0, "LDA": 0.0, "HSE06": 0.0}, "about_the_edges": "Against the vacuum beside each face. The film's own edges are its last filled and first empty levels, wherever in the film they lie.", "the_film's_own_edges": {"r²SCAN+rVV10": {"top": {"ionisation_energy": 6.62, "electron_affinity": 2.34}, "bottom": {"ionisation_energy": 6.62, "electron_affinity": 2.34}, "gap": 4.28}, "one-shot HSE06": {"top": {"ionisation_energy": 7.36, "electron_affinity": 1.91}, "bottom": {"ionisation_energy": 7.35, "electron_affinity": 1.91}, "gap": 5.45}, "HSE06": {"top": {"ionisation_energy": 7.31, "electron_affinity": 1.96}, "bottom": {"ionisation_energy": 7.3, "electron_affinity": 1.96}, "gap": 5.35}}}, "r²SCAN+rVV10_structure": {"about": "Coordinations are Hoppe's effective ones, with their weighted bond lengths. An anion's charge is Bader's, with its hydrogens'. A face's anions are those down to 1.2 Å under its outer layer of cations.", "space_group_within_0.05_A": "P2_1", "its_cut_leaves_two_like_faces": true, "the_crystal": {"coordination": 6.7, "bond_A": 2.143, "bader_charge_e": 2.67, "anions": ["4 O on 3 cations at 2.10 Å, -1.31 e", "4 O on 4 cations at 2.21 Å, -1.36 e"]}, "layers_of_cations_from_the_top": {"coordination": [5.0, 7.2, 7.2, 5.0], "bond_A": [2.059, 2.17, 2.17, 2.058], "bader_charge_e": [2.6, 2.66, 2.66, 2.6]}, "spacings_between_them_A": [1.798, 1.656, 1.799], "their_changes_from_the_crystal's_percent": [-9.3, -16.4, -9.3], "each_face's_anions_and_any_foreign_ones_inside": {"top": ["1 O on 2 cations at 2.01 Å, -1.30 e", "3 O on 3 cations at 2.12 Å, -1.30 e"], "bottom": ["1 O on 2 cations at 2.01 Å, -1.30 e", "3 O on 3 cations at 2.12 Å, -1.30 e"]}, "cell_A": [[5.234, 0.0, 0.0], [0.0, 6.76, 0.0], [0.0, 0.0, 21.1]], "fractional_positions": {"O": "0.0426 0.8880 0.6691; 0.7719 0.4059 0.6448; 0.2555 0.3640 0.6279; 0.6120 0.0964 0.5882; 0.7496 0.6984 0.5643; 0.2642 0.6474 0.5487; 0.1029 0.0030 0.5407; 0.9217 0.3525 0.5210; 0.4217 0.2173 0.4792; 0.6036 0.5666 0.4592; 0.7638 0.9227 0.4514; 0.2494 0.8716 0.4357; 0.1122 0.4736 0.4120; 0.7556 0.2060 0.3721; 0.2720 0.1641 0.3553; 0.5422 0.6820 0.3309", "Zr": "0.0246 0.6196 0.6292; 0.9845 0.1400 0.6197; 0.5434 0.4030 0.5549; 0.4767 0.9106 0.5237; 0.9770 0.6599 0.4764; 0.0433 0.1673 0.4452; 0.4846 0.4299 0.3803; 0.5244 0.9503 0.3708"}}, "notes_on_the_results": {"doubts": ["This film has left the phase that it was cut from, so its values are those of what it became, and its energy for each area isn't that phase's surface energy. "]}, "run_times": ["a crystal's r²SCAN+rVV10 relaxation in VASP, with steps from PET-MAD, 10 runs (12 to 24 atoms): 274 to 1,537 s each on 16 vCPUs (AMD EPYC, Intel Xeon).", "a search of the faces with the learned potential PET-MAD, 2 runs (24 atoms): 130 to 138 s each on 16 vCPUs (Intel Xeon).", "a film's r²SCAN+rVV10 relaxation in VASP, with steps from PET-MAD, 5 runs (24 atoms): 265 to 2,119 s each on 8 vCPUs (AMD EPYC).", "relaxations with the learned potential PET-MAD (24 atoms): 39 s on 8 vCPUs (AMD EPYC).", "a film's single points in VASP, in r²SCAN+rVV10, r²SCAN, PBEsol and the LDA, with Bader's charges by critic2 (24 atoms): 281 s on 8 vCPUs (AMD EPYC).", "a film's one-shot HSE06 single point in VASP, after one in r²SCAN+rVV10 (24 atoms): 208 s on 16 vCPUs (AMD EPYC).", "a film's HSE06 single point in VASP, after one in r²SCAN+rVV10 (24 atoms): 1,147 s on 16 vCPUs (AMD EPYC).", "a crystal's single points in VASP, in r²SCAN+rVV10, r²SCAN, PBEsol and the LDA, with Bader's charges by critic2 (12 atoms): 153 s on 8 vCPUs (AMD EPYC).", "a crystal's one-shot HSE06 single point in VASP, after one in r²SCAN+rVV10, 2 runs (12 atoms): 177 to 197 s each on 8 vCPUs (AMD EPYC).", "a crystal's HSE06 single point in VASP, after one in r²SCAN+rVV10 (12 atoms): 1,122 s on 16 vCPUs (AMD EPYC).", "a crystal's single points in VASP, in r²SCAN+rVV10, r²SCAN, PBEsol and the LDA, with Bader's charges by critic2 (12 atoms): 179 s on 16 vCPUs (AMD EPYC).", "a crystal's HSE06 single point in VASP, after one in r²SCAN+rVV10 (12 atoms): 1,148 s on 32 vCPUs (AMD EPYC).", "a crystal's r²SCAN+rVV10 relaxation in VASP, with steps from PET-MAD, 2 runs (12 atoms): 330 to 446 s each on 8 vCPUs (Intel Xeon)."]}